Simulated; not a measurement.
{"formula": "MgZn3Se4", "space_group": "I-42m", "property": "electronic permittivity and Born charges", "method": {"name": "HSE06 perturbation theory, with the ions held, on the structure from r²SCAN", "program": "dft", "known_error": "In our tests of HSE06 on 19 crystals without moments, the electronic permittivity was typically 2% from the measured one, and at worst 35% too low."}, "notes": ["Those differ slightly, which adds to the error of any difference between the runs, and can by itself fail a check.", "The indices and the reflectance, at normal incidence, hold well below the gap and above the vibrations, and the polarisability is by Clausius and Mossotti's relation. A single permittivity is a mean over directions, and the single index and the reflectance follow from the mean electronic permittivity. The principal indices are listed lowest first, and the birefringence is their spread.", "Tensors have x along a and y in the plane of a and b, and a Born tensor is that of the atom at its site's listed position, with a row for each direction of the field. An element's sites are numbered in the structure's order.", "The structure's stability wasn't tested in HSE06.", "The remaining notes are on the crystal's structure and ground state.", "The gap in r²SCAN is typically 20 to 30% too narrow, by our tests."], "caution": "Some of these results are doubtful; see the notes after them.", "structure": {"cell": {"a": 5.739, "c": 11.464}, "sites": [["Mg", "2a", 0, 0, 0], ["Zn", "2b", 0, 0, 0.5], ["Zn", "4d", 0, 0.5, 0.25], ["Se", "8i", 0.2422, 0.2422, 0.3718]], "relaxed_in": "r²SCAN", "starting_structure": "a calculated one from the Alexandria database"}, "values": {"electronic_permittivity": 5.51, "refractive_index": 2.35, "principal_refractive_indices": [2.347, 2.347, 2.348], "birefringence": 0.001, "reflectance_below_the_gap": 0.162, "electronic_polarisability_Å3_per_formula_unit": 27.1, "electronic_permittivity_tensor": [[5.51, 0, 0], [0, 5.51, 0], [0, 0, 5.51]], "born_charges_e": [{"site": "Mg", "mean": 1.93, "tensor": [[1.92, 0, 0], [0, 1.92, 0], [0, 0, 1.96]]}, {"site": "Zn1", "mean": 2.04, "tensor": [[1.92, 0, 0], [0, 1.92, 0], [0, 0, 2.29]]}, {"site": "Zn2", "mean": 2.06, "tensor": [[2.13, 0.12, 0], [-0.12, 2.13, 0], [0, 0, 1.92]]}, {"site": "Se", "mean": -2.02, "tensor": [[-2.02, 0.12, 0.09], [0.12, -2.02, 0.09], [0.05, 0.05, -2.02]]}]}, "ground_state": {"method": "r²SCAN", "program": "dft", "energy_above_hull_meV_per_atom": 11, "magnetic_order": "none"}, "notes_on_the_results": {"notes": ["The field's k-mesh was a little too coarse. So HSE06's response is corrected by two thirds of the change that r²SCAN shows from that mesh to a converged one, since HSE06's electronic permittivity changed by about that share in our tests. Uncorrected, the mean electronic permittivity is 5.37."]}, "run_times": {"this_property": ["HSE06 single point (8 atoms, 3×3×3 k-mesh): 10 s on 16 vCPUs (AMD EPYC).", "HSE06 DFPT permittivity and Born charges with their ground state (8 atoms, 3×3×3 k-mesh): 4.5 min on 16 vCPUs (AMD EPYC).", "r²SCAN DFPT permittivity and Born charges with their ground state (8 atoms, 3×3×3 k-mesh): 54 s on 4 vCPUs (Intel Xeon).", "r²SCAN DFPT permittivity and Born charges with their ground state (8 atoms, 75 k-points, 75-point k-mesh for the density and further k-points of its own for the field's response): 36 s on 4 vCPUs (AMD EPYC 9R45).", "Together these used 81 vCPU-minutes."]}}